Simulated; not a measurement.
{"formula": "La3CrWO6S3", "space_group": "P6_3/m", "property": "relaxed structure and formation energy", "method": {"name": "r²SCAN", "program": "dft", "known_error": "On oxides and halides in our tests, it missed measured formation enthalpies by 0.07 eV per atom and volumes by 1% on average. Its competing phases and elements may have used any of our builds. Put on one zero, their energies agreed within 0.13 meV per atom in nine of ten, but about one magnetic run in fifty ended in another state."}, "notes": ["A learned potential took the relaxation's first steps, and DFT finished it. No distortion of lower symmetry was looked for, except any that an order of spins or orbitals brings, so the crystal may be unstable against one.", "The values with spin–orbit coupling rest on a further run, with no atom moved and the spins started along c. All the others leave it out.", "The hull is built from a list of measured and predicted phases of these elements, in the same method. Most of those were relaxed by a learned potential and then loosely by DFT, which in a few left the potential's cell as it was.", "In our tests the cohesive energies of 22 transition metals missed by 0.4 eV per atom on average, and a compound carries its elements' errors in proportion.", "Our list of phases has no other structure of this formula, so none was compared.", "r²SCAN can choose the wrong magnetic order, or give one to a crystal that really has none."], "caution": "Some of these results are doubtful; see the notes after them.", "structure": {"cell": {"a": 9.455, "c": 5.553}, "sites": [["La", "6h", 0.4081, 0.0889, 0.25], ["Cr", "2b", 0, 0, 0], ["W", "2c", "1/3", "2/3", 0.25], ["O", "12i", 0.1631, 0.5284, 0.0265], ["S", "6h", 0.0442, 0.8199, 0.25]], "relaxed_in": "r²SCAN", "before_relaxation": {"source": "a calculated one from the Materials Project", "space_group": "P6_3/m", "cell": {"a": 9.498, "c": 5.631}, "sites": [["La", "6h", 0.4085, 0.0889, 0.25], ["Cr", "2b", 0, 0, 0], ["W", "2c", "1/3", "2/3", 0.25], ["O", "12i", 0.1605, 0.5264, 0.0248], ["S", "6h", 0.0455, 0.8187, 0.25]]}}, "values": {"formation_energy_eV_per_atom": -2.818, "energy_above_hull_meV_per_atom": 0, "cohesive_energy_eV_per_atom": 6.33, "band_gap_eV": 1.95, "gap_is_direct": false, "least_direct_gap_eV": 1.98, "density_g_per_cm3": 6.53, "volume_Å3_per_atom": 15.35, "magnetic_order": "antiferromagnetic", "kind_of_order_is_decided_in_this_method": true, "net_moment_μB_per_formula_unit": 0.0, "formation_energy_with_spin_orbit_eV_per_atom": -2.815, "band_gap_with_spin_orbit_eV": 1.92, "dimensions_of_bonding": 3, "is_polar": false, "nearest_neighbours_Å": {"W–O": 1.93, "Cr–S": 2.39, "La–O": 2.44}, "neighbours": {"La": "6 O (2 at 2.44, 2 at 2.53 and 2 at 2.74 Å) and 4 S (1 at 3.01, 1 at 3.09 and 2 at 3.19 Å)", "Cr": "6 S at 2.39 Å and 2 Cr at 2.78 Å [CrS₆ octahedron]", "W": "6 O at 1.93 Å [WO₆ trigonal prism]", "O": "1 W at 1.93 Å and 3 La (1 at 2.44, 1 at 2.53 and 1 at 2.74 Å)", "S": "2 Cr at 2.39 Å (71° apart) and 4 La (1 at 3.01, 1 at 3.09 and 2 at 3.19 Å)"}, "shortest_distances_of_other_pairs_Å": {"La–W": 3.66, "La–Cr": 3.78}, "lowest_mixture_of_other_formulas": [{"formula": "La2W2O9", "space_group": "P2_1/c", "share_of_atoms": 0.464, "formation_energy_eV_per_atom": -3.036, "structure_is_by_analogy": true}, {"formula": "LaCrOS2", "space_group": "Pnma", "share_of_atoms": 0.357, "formation_energy_eV_per_atom": -2.289, "structure_is_from": "the Materials Project"}, {"formula": "La2OS2", "space_group": "P2_1/c", "share_of_atoms": 0.179, "formation_energy_eV_per_atom": -2.997, "structure_is_from": "the Materials Project"}], "energy_above_that_mixture_meV_per_atom": -56}, "notes_on_the_results": {"notes": ["Through its 6 O and 4 S, La shares faces with 4 La and 2 Cr, edges with 4 La and 3 W, and corners with 4 La and 2 Cr. Through its 6 S, Cr shares faces with 6 La and 2 Cr, and corners with 6 La. Through its 6 O, W shares edges with 9 La.", "The formation energy is relative to double hcp La, antiferromagnetic bcc Cr, bcc W, O₂ molecules and orthorhombic S₈.", "The La₂W₂O₉ in the mixture lies 4 meV per atom below a measured form, which is in space group P-1 (COD 1507758).", "The relaxed crystal is itself among the listed phases, one from the Materials Project, and the Materials Project or the COD lists a sample in its space group.", "The band gap is indirect, from Γ to M. The least direct gap lies at Γ.", "Without a U, the gap in r²SCAN of a compound with moments on an open d shell can be several times too narrow."]}, "run_times": {"relaxation_and_ground_state": ["The learned potential PET-OMat, first guess at the structure, which DFT may not use (28 atoms): 11 s on 4 vCPUs (AMD EPYC).", "r²SCAN single point, 3 runs (28 atoms, 36 k-points): from 12 s (light settings) to 35 s (spin-polarised) on 4 vCPUs (AMD EPYC), summing to 66 s.", "r²SCAN single point, 8 runs (spin-polarised): from 8 s (28 atoms, 36 k-points, light settings) to 52 s (56 atoms, 32 k-points, light settings) on 16 vCPUs (AMD EPYC), summing to 3.5 min.", "r²SCAN relaxation, 4 runs (spin-polarised): from 15 s (28 atoms, 54 k-points, 6 steps) to 60 s (56 atoms, 16 k-points, 5 steps) on 16 vCPUs (AMD EPYC), summing to 2.4 min.", "r²SCAN single point with band energies, 3 runs (28 atoms, spin-polarised): from 20 s (36 k-points, bands at 12 k-points) to 42 s (112 k-points, bands at 59 k-points) on 16 vCPUs (AMD EPYC), summing to 95 s.", "r²SCAN+SOC single point with band energies (28 atoms, 36 k-points, bands at 12 k-points): 2.8 min on 16 vCPUs (AMD EPYC).", "Together these used 2.8 vCPU-hours."]}}